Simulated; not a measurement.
{"film": "amorphous In–Ga–Zn oxide (In:Ga:Zn = 1:1:4)", "defect": "one added H", "method": "Plane-wave PAW DFT in VASP 6.6.1, with the potentials In_d, Ga_d_GW, Zn, O and H, at 450 eV, in a periodic amorphous cell of about 72 metal atoms, made self-consistent at the one k-point (¼, ¼, ¼). Each run begins with a rough one in PBEsol, which in a charged cell gives a BRMIX warning, as it starts from neutral atoms. Every run is a single point at a structure that r²SCAN relaxed in our DFT code, in a cell that a learned potential had quenched. A defect's structure is a minimum from a search about one site. It needn't be the lowest there, nor its charge the stable one. The cell has one defect for about 100 O, and a uniform background cancels any charge. Its O are matched to the perfect film's by the least movement, which also names any vacant site, and a distance from the defect is from the nearest of that site and its H. r²SCAN and LAK are meta-GGAs, and HSE06 is a screened hybrid. A shift is a core electron's binding energy, as XPS sees it, less its element's mean in the perfect cell. An initial-state shift has no hole, and is that of the depth of r²SCAN's 1s level, for the metals too. A shift with the hole comes from the cost in total energy of taking an electron from one atom's O 1s, In 3d, Ga 2p or Zn 2p shell and out of the cell, while the valence electrons relax, without spin, and the atoms and the other core electrons are held. That cost less the 1s level's depth is set against its mean over eight O, or two atoms of that metal, drawn at random from the perfect cell, and the difference is added to the initial-state shift. A defect's cell is aligned with the perfect one on the levels of the half of the atoms that lie furthest from the defect. The atoms described are any hydroxyl's O, the nearest metal to any H on metal and, where electrons are trapped, the nearby metal or pair of metals whose spheres gain most s electrons in r²SCAN. Beside an H, those must also match the metals that hold the electrons in our DFT code. If that leaves no O or no metal, the most changed one is added, which is that within 4 Å whose 1s level the defect moves most, up or down. In, Ga and Zn count as bonded to O within 2.65, 2.35 and 2.5 Å, and to H within 2.45, 2.2 and 2.25, and H to O within 1.3.", "film's_making": "The film is modelled by 6 cubic, periodic and stoichiometric cells of 156 atoms, with no surface and no hydrogen of their own. A learned potential cooled each from a melt, at 10 K/ps from 1,900 to 700 K, at no pressure. 2 more of this film's cells were dropped for beginning to crystallise. r²SCAN relaxed the cells to zero pressure, though a cube keeps a shear stress of about 1 GPa, and aged them: it put a vacancy (neutral, and +2) or a proton at each O, or a hydride beside each metal atom, relaxed, undid that and relaxed again, and kept any form that was over 0.04 eV lower with no O–O or metal–metal bond. A wider search can still find lower ones. A sputtered or ALD film isn't made so, and its structure may differ.", "known_errors": "An initial-state shift can have the wrong sign beside a defect: in our first 450 or so defects, r²SCAN's hole added 0.4 to 1.0 eV at a hydroxyl, and took 0.3 to 1.0 eV from a metal with trapped electrons, 0.2 ± 0.1 from a hydride's metal and 0.1 ± 0.2 from an O beside a vacancy. Beside a charged defect that was alone, with no free carriers, the shifts would be roughly 0.2 eV higher for each positive charge and lower for each negative one, which can be 100% of them, and that isn't added. The few drawn atoms leave the zero of the shifts with a hole unsure by about 0.04 eV, or 8% of a shift of 0.5 eV. In five defects' cells, a cutoff of 600 eV or four k-points moved r²SCAN's shifts by at most 0.01 eV, or 2% of their mean size. Between gases, such shifts were within about 5% of those of PySCF with all electrons, though each metal had only two or three gases. No larger cell was tried, and no second code has repeated a film.", "lab_check": "Against hydroxyls' measured O 1s shifts in eight crystalline hydroxides and oxyhydroxides, r²SCAN's were 14% (0.16 eV) off on average, mostly too small, which passes our bar of 25%. LAK's and HSE06's were 12% off. In amorphous InGaZnO₄, ZnGa₂O₄ and ZnAl₂O₄, seven separations of O 1s from a metal's line, less the same in that metal's own oxide, were 92% (0.23 eV) off in r²SCAN, which misses that bar, though the sources themselves scatter by 0.1 to 0.3 eV. The shifts of metal–metal bonds in GaSe and InSe had the right sign and were 33% too small, but are too few for a test. No shift at a vacancy or a hydride was checked.", "series": "XPS shifts: added H atoms in amorphous In–Ga–Zn oxide (In:Ga:Zn = 1:1:4)", "cell": {"name": "cell 4, site 125", "atoms_with_no_defect": "In12 Ga12 Zn48 O84", "side_Å": 12.52, "film's_density_g/cm³": 5.7}, "charge": "−1", "hydrogen_is": "a hydroxyl", "atoms_within_4_Å_of_the_defect_or_described_below,_by_their_numbers_in_this_cell,_xyz_in_Å": "H 156: 0.00 0.00 0.00; O 94: 0.75 0.62 0.09; Zn 65: -1.90 -0.19 -1.09; Zn 67: 1.77 -0.05 1.64; Zn 69: 1.56 0.66 -1.73; Ga 12: -0.29 -1.87 -1.72; O 79: -1.20 1.01 2.07; O 125: -1.65 1.76 -0.98; In 5: -0.89 2.58 0.84; O 75: 0.75 -0.69 -2.90; O 153: -3.01 -0.66 0.40; O 74: 1.18 -2.84 -1.20; O 99: 2.52 -1.87 1.16; Ga 14: -2.69 0.02 2.03; O 139: 0.79 -0.44 3.26; O 141: 2.54 2.21 1.12; O 137: 3.38 0.01 -1.14; Zn 54: 2.88 -1.96 -0.76; Zn 63: -0.34 -2.00 3.24; Zn 43: -0.26 1.44 3.66", "about_this_form": ["In r²SCAN this form's highest filled level lies over the conduction edge or within 0.3 eV of it, so in a larger cell the band may take its electrons.", "Its H is bonded as at charge +1, and metals nearby trap the two further electrons. Except in Ga-rich films with no In, such forms nearly always lie over their site's form at +1 in HSE06, even with the Fermi level at the conduction edge."], "atoms": [{"line": "O 1s of atom 94", "is": "a hydroxyl's O", "neighbours_(and_how_many_O_each_metal_has)": "Zn at 1.98 Å (5 O), Zn at 1.99 Å (4 O); H at 0.973 Å", "from_the_defect_Å": 0.97, "in_the_perfect_film": "Ga at 1.90 Å (4 O), Zn at 2.01 Å (4 O), Zn at 2.03 Å (5 O), Zn at 2.08 Å (4 O)", "moved_from_there_Å": 1.29, "initial-state_shift_in_r²SCAN_eV": 0.43, "of_which_the_change_from_the_perfect_film_eV": 0.14, "shift_with_the_hole_eV": {"r²SCAN": 0.93, "LAK": 1.02, "HSE06": 0.91}}, {"line": "Ga 2p of atom 12", "is": "a metal with a share of the trapped electrons", "neighbours": "O at 1.84, 1.96 and 2.08 Å; nearest metal Zn at 2.41 Å", "from_the_defect_Å": 2.56, "in_the_perfect_film": "O at 1.79, 1.87, 1.90 and 1.90 Å; nearest metal Zn at 2.80 Å", "moved_from_there_Å": 0.38, "s_electrons_gained_in_r²SCAN": 0.14, "initial-state_shift_in_r²SCAN_eV": -0.06, "of_which_the_change_from_the_perfect_film_eV": -0.25, "shift_with_the_hole_eV": {"r²SCAN": -0.55, "LAK": -0.58, "HSE06": -0.62}}, {"line": "Zn 2p of atom 65", "is": "a metal with a share of the trapped electrons", "neighbours": "O at 1.92, 1.96 and 1.98 Å; nearest metal Ga at 2.41 Å", "from_the_defect_Å": 2.19, "in_the_perfect_film": "O at 1.88, 1.89, 2.02 and 2.08 Å; nearest metal Ga at 2.89 Å", "moved_from_there_Å": 0.4, "s_electrons_gained_in_r²SCAN": 0.07, "initial-state_shift_in_r²SCAN_eV": 0.12, "of_which_the_change_from_the_perfect_film_eV": 0.15, "shift_with_the_hole_eV": {"r²SCAN": -0.61, "LAK": -0.72, "HSE06": -0.74}}], "other_atoms_within_4_Å": {"columns": "the atom (and its neighbours), its distance from the defect in Å, its initial-state shift in r²SCAN, and the change in that from the perfect film, in eV", "rows": ["Zn 67 (5 O) 2.42 -0.12 -0.39", "Zn 69 (4 O) 2.42 0.18 -0.26", "O 79 (InGaZn, was InGaZn2) 2.60 -0.62 -0.56", "O 125 (InZn3) 2.61 -0.26 -0.01", "In 5 (5 O) 2.86 -0.44 -0.03", "O 75 (Ga2Zn) 3.07 -0.05 -0.15", "O 153 (GaZn2) 3.11 -0.77 -0.24", "O 74 (GaZn2) 3.30 -0.56 -0.11", "O 99 (Zn4) 3.34 -0.50 -0.20", "Ga 14 (4 O) 3.37 -0.97 -0.42", "O 139 (InZn3) 3.38 -0.12 0.17", "O 141 (In3Zn) 3.55 -0.38 -0.58", "O 137 (InZn3) 3.56 0.20 -0.08", "Zn 54 (4 O) 3.57 -0.18 -0.01", "Zn 63 (4 O) 3.82 -0.14 0.04", "Zn 43 (5 O) 3.94 -0.43 -0.11"]}, "initial-state_shifts_in_r²SCAN_of_the_cell's_83_O_other_than_a_hydroxyl's": {"mean_change_from_the_perfect_film_of_the_9_within_4_Å_eV": -0.2, "greatest_eV": {"here": 1.44, "at_the_same_sites_in_the_perfect_film": 1.42}, "number_over_+0.8_eV": {"here": 1, "at_the_same_sites_in_the_perfect_film": 3}}, "rough_addition_to_the_shifts_beside_the_defect_if_it_were_alone,_with_no_background_or_free_carriers,_as_a_point_charge_in_the_film's_calculated_static_permittivity_eV": -0.22, "mean_seconds_for_one_hole_on_16_vCPUs,_with_the_last_two_starting_from_r²SCAN's_orbitals": {"the start in PBEsol": 263, "r²SCAN": 451, "LAK": 437, "HSE06": 2623}, "run_times": ["r²SCAN ground state, with core levels and field gradients, in VASP, 2 runs (156 to 157 atoms): 340 to 666 s each on 16 vCPUs (AMD EPYC).", "single points with a core hole in r²SCAN, then LAK, then HSE06, in VASP, 3 runs (157 atoms): 2,587 to 4,419 s each on 16 vCPUs (AMD EPYC, Intel Xeon).", "LAK ground state, with core levels and field gradients, in VASP (157 atoms): 654 s on 16 vCPUs (AMD EPYC).", "HSE06 ground state, with core levels and field gradients, in VASP (157 atoms): 2,766 s on 16 vCPUs (Intel Xeon)."]}